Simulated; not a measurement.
{"formula": "VCrPd4", "space_group": "P4/mmm", "property": "magnetic ground state among collinear orders", "method": {"name": "r²SCAN", "program": "dft", "known_error": "On metals of V to Ni other than oxides and halides in our tests, it told rightly whether a magnet has a net moment or is an antiferromagnet in 82 of 96, made strong magnets' net moments 14% too large on average, and gave moments to 13 of 22 that have no magnetic order. Its competing phases and elements may have used any of our builds. Put on one zero, their energies agreed within 0.13 meV per atom in nine of ten, but about one magnetic run in fifty ended in another state."}, "notes": ["The moments are spins alone, and a site's is that within a sphere whose radius is about 0.4 of its atom's shortest bond.", "r²SCAN puts the magnetic metals Cr, Fe and Co too low in energy beside many of their compounds, so one that has been made can seem unstable, most of all where that element is among its competing phases.", "Plain r²SCAN's moments in the antiferromagnetic metals that we tested were about right where the measured ones are large, but 1 to 2 μB too high where those are about 2 μB or less. Plain r²SCAN also gives moments, small or large, to many metals that have no magnetic order."], "caution": "Some of these results are doubtful; see the notes after them.", "values": {"magnetic_order": "antiferromagnetic", "kind_of_order_is_decided_in_this_method": true, "net_moment_μB_per_formula_unit": 0.0, "site_moments_μB": {"V": [1.59, -1.59], "Cr": [3.09, -3.09]}, "list_of_orders_from_another_structure_or_filling": [{"order": "an order that has the ground state's share of opposed spins among its nearest pairs (spins opposed in all of the V–V pairs at 2.75 Å, all of the Cr–Cr pairs at 2.75 Å and half of the Cr–V pairs at 6.11 Å)", "energy_meV_per_magnetic_atom": -231}, {"order": "spins opposed in none of the V–V pairs at 2.75 Å, all of the Cr–Cr pairs at 2.75 Å and half of the Cr–V pairs at 6.11 Å", "energy_meV_per_magnetic_atom": -199}, {"order": "spins opposed in half of the V–V pairs at 2.75 Å, half of the Cr–Cr pairs at 2.75 Å and half of the Cr–V pairs at 6.11 Å", "energy_meV_per_magnetic_atom": -197}, {"order": "Cr opposed to V (spins opposed in none of the V–V pairs at 2.75 Å, none of the Cr–Cr pairs at 2.75 Å and all of the Cr–V pairs at 6.11 Å)", "energy_meV_per_magnetic_atom": -14.6}, {"order": "parallel spins", "energy_meV_per_magnetic_atom": 0}]}, "structure": {"cell": {"a": 2.747, "c": 11.581}, "sites": [["V", "1a", 0, 0, 0], ["Cr", "1d", 0.5, 0.5, 0.5], ["Pd", "2g", 0, 0, 0.3403], ["Pd", "2h", 0.5, 0.5, 0.1612]], "relaxed_in": "r²SCAN", "starting_structure": "a calculated one from the Alexandria database"}, "ground_state": {"method": "r²SCAN", "program": "dft", "energy_above_hull_meV_per_atom": 17}, "notes_on_the_results": {"notes": ["By their coarse meshes of k-points, the list's energies can be several meV off.", "The runs in the list of orders may have had another structure, spin state or filling of the orbitals than the ground state, so their energies needn't measure the coupling of its spins.", "Spins are opposed in all of the Cr–Cr pairs at 2.75 Å and in all of the V–V pairs at 2.75 Å. The spins form alternating (110) layers, 1.9 Å apart.", "This is the lowest state found from 15 collinear starts and from another calculation's result. The list's distances and energies, per V or Cr atom, are from rougher runs with fewer k-points, on one structure close to the final one. With the two compared states relaxed and with the full k-points, this state lies 204 meV per V or Cr atom below parallel spins. The two may differ in their structure, moments or orbitals as well as their order, so that needn't be a coupling of the spins, and the lead may be smaller. The list leaves out further states.", "The search for the ground state also went on from the structure and moments of another calculation of this crystal, which had ended lower than its usual starts, and whose times aren't counted here."]}}